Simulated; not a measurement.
{"formula": "Ba5Tm8Zn4O21", "space_group": "I4/m", "property": "lattice thermal conductivity", "of": {"temperature_K": 600}, "method": {"name": "the phonons' Boltzmann equation with three-phonon, four-phonon and isotope scattering, and wave-like tunnelling between branches, on forces from r²SCAN", "program": "Our DFT code, phono3py 4.13 and FourPhonon 1.3, with our own scripts for the force constants", "known_error": "Our test against measurement left out runs that failed such a check."}, "notes": ["An element's sites are numbered in the order in which the structure lists them.", "Wavevectors q are in the reciprocal axes of the conventional cell.", "Our tests of these vibrations against measurement had no crystal with a partly filled 4f shell in the core.", "The remaining notes are on the crystal's structure and ground state.", "Tm is calculated as trivalent, with its 4f electrons held in the core, so their moment and levels are left out. Its PAW file is pslibrary's, regenerated with an added f projector that was set by agreement with VASP.", "Tm's empty 4f level may really lie below the conduction band, and narrow the gap.", "The gap in r²SCAN is usually too narrow, unless a real 4f level lies inside it."], "caution": "Some of these results are doubtful; see the notes after them.", "values": {"conductivity_W_per_m_K": null}, "structure": {"cell": {"a": 13.587, "c": 5.64}, "sites": [["Ba", "2a", 0, 0, 0], ["Ba", "8h", 0.1402, 0.4637, 0], ["Tm", "8h", 0.1683, 0.7524, 0], ["Tm", "8h", 0.3579, 0.5881, 0], ["Zn", "8h", 0.0404, 0.2492, 0], ["O", "2b", 0, 0, 0.5], ["O", "8h", 0.0395, 0.6301, 0], ["O", "16i", 0.0486, 0.8228, 0.2508], ["O", "16i", 0.1484, 0.2569, 0.2489]], "relaxed_in": "r²SCAN", "starting_structure": "a measured one from the Crystallography Open Database"}, "ground_state": {"method": "r²SCAN", "program": "our DFT code", "energy_above_hull_meV_per_atom": 0, "magnetic_order_without_4f_moments": "none"}, "notes_on_the_results": {"notes": ["The conductivity isn't settled, since the mesh of phonons is too coarse for it.", "The solution itself came to 2.24 W/(m K), as a mean over directions. That and the figures below may be far off, and count as no values. The force constants were fitted to the forces in 38 randomly displaced supercells, with Born charges found by perturbation theory in our DFT code with r²SCAN.", "By direction, the solution came to 2.05 W/(m K) in the plane of a and b, and 2.63 along c.", "The heat capacity is 2.89 MJ/(m³ K). In displacements as large as classical thermal motion's, the cubic forces are 21% of the harmonic ones. The strongest bonds set that figure, which says little of a loosely held atom. Over all the modes, most of which carry little heat, the phonons' widths are on average 6.3% of their frequencies. Four-phonon collisions make 9% of the scattering of those that carry the heat.", "Half of the heat is carried by phonons below 49 cm⁻¹, and nine tenths below 162, in a spectrum that reaches 620. Half is carried by free paths of over 23 nm, in modes that hold 0.42% of the heat capacity. Half is carried by phonons that are faster than 2.7 km/s, and half by those that live longer than 6.2 ps. These medians follow whichever modes still carry the heat, so more scattering can raise them.", "By frequency, in steps of 50 cm⁻¹ from zero, the shares of the heat are 49, 36, 5, 2, 2, 1 and 2%, with 3% above 350. By branch, counted from the lowest at each wavevector, the first 6 carry 20, 27, 25, 5, 2 and 1%, and the other 108 together 20%.", "These are the 8 modes with the largest shares of the heat on this mesh of 126 wavevectors, each with its number of equivalent wavevectors, its frequency, speed and lifetime, and their joint share: branch 3 at q = (1/3, 0, 0), ×4, 44 cm⁻¹, 5.1 km/s, 14 ps, 11.4%; branch 2 at q = (1/3, 0, 1/7), ×8, 39 cm⁻¹, 3.1 km/s, 15 ps, 7.5%; branch 3 at q = (0, 0, 1/7), ×2, 50 cm⁻¹, 5.7 km/s, 12 ps, 6.0%; branch 3 at q = (1/3, 0, 1/7), ×8, 59 cm⁻¹, 4.7 km/s, 4.9 ps, 5.7%; branch 2 at q = (1/3, 1/3, 0), ×4, 35 cm⁻¹, 2.8 km/s, 19 ps, 3.9%; branch 1 at q = (1/3, 0, 0), ×4, 19 cm⁻¹, 2.4 km/s, 21 ps, 3.7%; branch 1 at q = (1/3, 1/3, 1/7), ×8, 40 cm⁻¹, 2.6 km/s, 10 ps, 3.5%; branch 2 at q = (1/3, 1/3, 1/7), ×8, 45 cm⁻¹, 2.9 km/s, 8.1 ps, 3.3%. The modes nearest Γ also stand for the longer waves that the mesh misses, so their shares, and those of the lowest frequencies, depend on the mesh.", "It would be 7% higher without four-phonon scattering, the same with one isotope of each element, and the same by relaxation times, which treat every collision as resisting the flow. Tunnelling between modes gives 33% of it, or 0.74 W/(m K), which is left out of the shares of the heat above. Our own correction for the longest sound waves, which phono3py's mesh samples poorly, gives 14% of the conductivity. In grains of 100 nm, whose walls scatter every phonon, it is 1.88 W/(m K), or 84% as much. That includes 0.74 W/(m K) of tunnelling, which was calculated again with the walls' scattering added to the modes' widths. Of the heat in those grains, tunnelling aside, half is carried below 54 cm⁻¹ and nine tenths below 209, and the lowest three branches carry 65%. With tunnelling, the conductivity within such a grain is 1.69 W/(m K) along a, 1.69 along b and 2.26 along c. Tunnelling isn't calculated again for the mean values without four-phonon scattering and with one isotope of each element, but is held at 0.74 W/(m K).", "By the fitted force constants, the lowest optical mode at Γ is 66 cm⁻¹, moving the atoms mostly along c, with 82% of its kinetic energy on Tm (57% on Tm1 and 25% on Tm2) and 11% on O; and the lowest mode of the waves that double the cell, at q = (1/2, 1/2, 0), is 35 cm⁻¹, moving the atoms mostly along c, with 58% of its kinetic energy on Tm (31% on Tm2 and 27% on Tm1), 19% on Ba (11% on Ba2) and 14% on O. Under 40 cm⁻¹ the fit can be off by tens of cm⁻¹, and can hide a weak instability. A mode can be low because its atoms are heavy, so these shares needn't show which atom is held most loosely.", "At 600 K its phonons are strongly damped. Heat then also shifts their frequencies, which is left out, and can change the value by a third or more. The 4f levels of Tm, which scatter phonons and hold heat in a real crystal, are left out.", "A separate calculation of its harmonic spectrum, by frozen waves, found no imaginary mode at its own wavevectors."]}, "run_times": {"this_property": ["Drawing of randomly displaced supercells: 3 s on 4 vCPUs (Intel Xeon).", "Our DFT code, r²SCAN single point, 40 runs: from 12 s (190 atoms, 1 k-point) to 90 s (190 atoms, 4 k-points) on 16 vCPUs, summing to 26 min.", "Our DFT code, r²SCAN single point, 2 runs (114 atoms, 1 k-point): 40 to 50 s each on 4 vCPUs (Intel Xeon).", "Our DFT code, r²SCAN DFPT permittivity and Born charges with their ground state (38 atoms, 24 k-points, 24-point k-mesh for the field's response in a reduced basis): 5.5 min on 16 vCPUs (AMD EPYC).", "phono3py and FourPhonon, phonon Boltzmann transport with three-phonon scattering and randomly sampled four-phonon processes, after a fit of force constants to given forces (38 atoms, 126 three-phonon q-points): 5.8 min on 16 vCPUs (AMD EPYC).", "Together these used 10 vCPU-hours."]}}